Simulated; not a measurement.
{"material": "amorphous Ga₀.₆Hf₀.₄O₁.₀₃N₀.₄₄ on SiGe₃", "family": "amorphous insulators on silicon, germanium and other cubic channels", "design": {"channel": "SiGe3", "host": "Ga", "guest": "Hf", "share": 0.4, "nitrogen": 0.3}, "what": "one cell of amorphous Ga₀.₆Hf₀.₄O₁.₀₃N₀.₄₄", "formula": "Ga29Hf19N21O50", "method": "Quenched from the melt with the learned potential PET-MAD, which also gave the vibrations, and relaxed with its cell in r²SCAN (our DFT code). The gap with vibrations is from one snapshot, so its difference from the gap at rest is noisy. A gap is at Γ. It passes over one filled level for every 20 anions, and up to as many empty ones that are spread over fewer than ten atoms. The optical permittivity is from r²SCAN in VASP.", "check_against_measurements": {"summary": "This method failed its check, against internal photoemission from one group on 12 channels and photoemission from seven groups on silicon. Between channels, a change in the insulator's conduction edge over the channel's valence edge was 0.68 eV off (root mean square), where 0.5 was allowed and predicting no change gives 0.70. A change of insulator was 0.69 eV off for electrons, against 0.64, and 0.87 for holes, against 0.92. Without silica, both were about twice as far off as predicting no change. Against internal photoemission, the conduction edges of insulators other than silica lay 0.5 eV too low on silicon, on average, and 0.5 eV too high on germanium. Barriers for holes were 0.7 eV too high on average, and Al₂O₃'s and HfO₂'s on silicon 0.9 to 2.3 eV too high. Nine of the alloy channels weren't compared, SiGe among them. The channel's gap, which the barrier for electrons subtracts, is unchecked, as are the density, the permittivity and the bonds.", "properties": {}}, "caveats": ["By our own rule, a cell is partly crystallised if its cations' strongest Bragg peak is over half a perfect crystal's. Glassy ones have 0.15 to 0.4 of it, and some lie between.", "The hybrid's gaps of these glasses can miss those of real films by about 2 eV either way. Silica's is 9.9 eV against a measured 8.9 (Afanas'ev and Stesmans, 2000)."], "quench_ps": 14.1, "partly_crystallised": false, "density_g_cm3": 6.674, "optical_permittivity_zz": 4.205, "gap_ev": {"r2scan": 2.908, "hse06": 3.797, "dielectric_dependent_pbe0": 4.425, "dielectric_dependent_pbe0_with_vibrations": 4.368}, "cations": {"Ga": {"anions_around": 4.034, "median_bond_angstrom": 1.897}, "Hf": {"anions_around": 5.842, "median_bond_angstrom": 2.104}}, "largest_force_left_ev_angstrom": 0.036, "structure_from_learned_potential": {"lattice_angstrom": [[11.765, 0.0, 0.0], [0.0, 11.765, 0.0], [0.0, 0.0, 11.765]], "sites_fractional": [["O", 0.1059, 0.3607, 0.3303], ["Ga", 0.6357, 0.0822, 0.4374], ["O", 0.4544, 0.1329, 0.5406], ["O", 0.2284, 0.2692, 0.5109], ["Ga", 0.584, 0.8013, 0.8817], ["O", 0.7279, 0.4502, 0.3974], ["Ga", 0.1743, 0.5902, 0.0709], ["Hf", 0.2804, 0.6129, 0.7756], ["O", 0.998, 0.0846, 0.3879], ["Ga", 0.9664, 0.318, 0.2704], ["O", 0.6468, 0.4928, 0.7752], ["O", 0.3654, 0.6539, 0.6164], ["N", 0.984, 0.5481, 0.4786], ["Hf", 0.0106, 0.1258, 0.0706], ["O", 0.7516, 0.9906, 0.3454], ["N", 0.915, 0.2831, 0.5312], ["N", 0.8326, 0.2432, 0.2965], ["O", 0.3976, 0.1695, 0.9147], ["Ga", 0.2599, 0.3186, 0.3618], ["Ga", 0.7897, 0.3016, 0.4398], ["O", 0.6203, 0.9957, 0.0978], ["O", 0.2479, 0.4634, 0.6855], ["O", 0.1933, 0.0488, 0.467], ["O", 0.238, 0.295, 0.8585], ["O", 0.0257, 0.542, 0.0019], ["Ga", 0.556, 0.5266, 0.9002], ["Hf", 0.5074, 0.0492, 0.9649], ["O", 0.5119, 0.9965, 0.7624], ["Ga", 0.3582, 0.5317, 0.4754], ["Ga", 0.5232, 0.7011, 0.3707], ["O", 0.4745, 0.8765, 0.9558], ["Ga", 0.4254, 0.1075, 0.6952], ["N", 0.8519, 0.1873, 0.7681], ["Ga", 0.7918, 0.5388, 0.7492], ["Hf", 0.9011, 0.438, 0.0678], ["O", 0.7235, 0.8624, 0.9271], ["N", 0.6225, 0.1836, 0.9385], ["Ga", 0.0919, 0.5261, 0.3629], ["O", 0.2595, 0.9928, 0.9546], ["Hf", 0.5478, 0.8863, 0.6197], ["O", 0.9985, 0.8893, 0.7955], ["N", 0.9292, 0.4615, 0.7377], ["O", 0.5187, 0.0436, 0.3393], ["Hf", 0.7756, 0.7123, 0.9995], ["N", 0.0963, 0.6339, 0.7345], ["Hf", 0.3032, 0.8407, 0.9861], ["O", 0.616, 0.6618, 0.96], ["Ga", 0.5335, 0.3008, 0.5786], ["N", 0.1086, 0.8459, 0.3264], ["Ga", 0.0568, 0.8253, 0.4702], ["Ga", 0.0431, 0.7823, 0.6922], ["O", 0.0776, 0.1208, 0.9086], ["O", 0.3325, 0.9276, 0.3063], ["O", 0.153, 0.6024, 0.2392], ["N", 0.7923, 0.7012, 0.3487], ["Ga", 0.9134, 0.3066, 0.6904], ["Ga", 0.0031, 0.5673, 0.8456], ["O", 0.3166, 0.1803, 0.3103], ["O", 0.9069, 0.4661, 0.2362], ["N", 0.6358, 0.2465, 0.4637], ["O", 0.2726, 0.2848, 0.1016], ["O", 0.187, 0.7467, 0.0786], ["Ga", 0.1159, 0.0041, 0.314], ["Hf", 0.0795, 0.4919, 0.6177], ["O", 0.8558, 0.6396, 0.8665], ["N", 0.3786, 0.422, 0.3446], ["O", 0.8616, 0.0637, 0.9569], ["Hf", 0.2604, 0.2965, 0.6864], ["Hf", 0.4858, 0.9348, 0.2087], ["O", 0.3976, 0.909, 0.5396], ["Ga", 0.747, 0.8407, 0.2902], ["Ga", 0.2818, 0.1409, 0.1585], ["Ga", 0.2404, 0.1244, 0.8733], ["N", 0.7775, 0.3485, 0.9932], ["N", 0.1723, 0.8366, 0.5918], ["O", 0.7833, 0.5731, 0.0981], ["O", 0.7362, 0.608, 0.6189], ["O", 0.5637, 0.7303, 0.5218], ["O", 0.086, 0.3111, 0.6644], ["Ga", 0.411, 0.5294, 0.231], ["Hf", 0.8549, 0.6584, 0.5047], ["O", 0.2907, 0.7648, 0.8416], ["Ga", 0.6303, 0.3176, 0.0542], ["Hf", 0.7478, 0.5592, 0.2692], ["O", 0.4495, 0.574, 0.7964], ["N", 0.3559, 0.6862, 0.3832], ["O", 0.657, 0.9829, 0.5534], ["Hf", 0.5626, 0.3906, 0.3568], ["O", 0.2315, 0.5282, 0.9236], ["N", 0.5058, 0.4626, 0.5369], ["N", 0.2647, 0.1024, 0.7123], ["O", 0.3287, 0.5284, 0.1032], ["N", 0.5016, 0.3946, 0.9691], ["O", 0.9951, 0.2923, 0.1087], ["O", 0.5923, 0.3365, 0.2027], ["N", 0.4535, 0.2721, 0.7117], ["Ga", 0.1864, 0.9934, 0.6249], ["Ga", 0.8628, 0.0906, 0.3036], ["Ga", 0.7774, 0.2141, 0.9015], ["Hf", 0.2464, 0.7665, 0.254], ["N", 0.9383, 0.7929, 0.5654], ["O", 0.0413, 0.0724, 0.643], ["O", 0.7948, 0.8263, 0.1337], ["O", 0.3831, 0.8055, 0.1448], ["N", 0.1376, 0.0753, 0.1732], ["N", 0.5624, 0.5677, 0.2804], ["O", 0.5821, 0.7617, 0.7352], ["Ga", 0.7728, 0.9701, 0.0573], ["Ga", 0.514, 0.2738, 0.8569], ["O", 0.2006, 0.5197, 0.4833], ["O", 0.588, 0.8194, 0.2865], ["Ga", 0.3106, 0.7737, 0.5265], ["Hf", 0.0602, 0.1905, 0.5191], ["Hf", 0.9624, 0.0525, 0.8016], ["Hf", 0.3196, 0.3861, 0.9849], ["Hf", 0.3623, 0.0546, 0.4213], ["Hf", 0.5513, 0.5986, 0.6455], ["O", 0.4124, 0.0623, 0.1126], ["O", 0.8924, 0.036, 0.159]]}, "structure_after_r2scan": {"lattice_angstrom": [[11.635, -0.031, 0.078], [-0.031, 11.612, -0.363], [0.078, -0.363, 11.995]], "sites_fractional": [["O", 0.1115, 0.3764, 0.3085], ["Ga", 0.6417, 0.0883, 0.4355], ["O", 0.4164, 0.1738, 0.5413], ["O", 0.1873, 0.2951, 0.5089], ["Ga", 0.5929, 0.8043, 0.8785], ["O", 0.7313, 0.4598, 0.399], ["Ga", 0.181, 0.5881, 0.0659], ["Hf", 0.2797, 0.6054, 0.7719], ["O", 0.9994, 0.0789, 0.3842], ["Ga", 0.9682, 0.3276, 0.2647], ["O", 0.6493, 0.4951, 0.7689], ["O", 0.3689, 0.6569, 0.6159], ["N", 0.9804, 0.5362, 0.472], ["Hf", 0.0064, 0.1233, 0.0641], ["O", 0.7535, 0.9952, 0.3464], ["N", 0.9209, 0.2929, 0.5421], ["N", 0.8396, 0.2511, 0.3066], ["O", 0.3944, 0.1932, 0.9314], ["Ga", 0.2487, 0.3232, 0.3659], ["Ga", 0.7966, 0.3153, 0.4489], ["O", 0.614, 0.9953, 0.0978], ["O", 0.2496, 0.4543, 0.673], ["O", 0.1934, 0.0527, 0.4885], ["O", 0.2332, 0.2993, 0.8566], ["O", 0.0342, 0.538, 0.995], ["Ga", 0.5544, 0.5276, 0.8936], ["Hf", 0.4899, 0.0548, 0.9763], ["O", 0.5084, 0.0005, 0.7545], ["Ga", 0.3597, 0.5323, 0.4809], ["Ga", 0.5245, 0.7038, 0.3718], ["O", 0.4746, 0.8788, 0.946], ["Ga", 0.4291, 0.1125, 0.6897], ["N", 0.8475, 0.172, 0.7688], ["Ga", 0.7978, 0.5382, 0.7458], ["Hf", 0.9059, 0.4394, 0.0623], ["O", 0.7326, 0.8615, 0.9297], ["N", 0.6196, 0.1773, 0.9468], ["Ga", 0.0967, 0.5365, 0.3601], ["O", 0.2877, 0.0042, 0.9557], ["Hf", 0.5506, 0.8893, 0.618], ["O", 0.0002, 0.8749, 0.7944], ["N", 0.9324, 0.4528, 0.7383], ["O", 0.5153, 0.0533, 0.3478], ["Hf", 0.7766, 0.7091, 0.001], ["N", 0.0977, 0.6197, 0.723], ["Hf", 0.3045, 0.8421, 0.9857], ["O", 0.6163, 0.6664, 0.9554], ["Ga", 0.5268, 0.3063, 0.5821], ["N", 0.1085, 0.8433, 0.327], ["Ga", 0.057, 0.8295, 0.4702], ["Ga", 0.0462, 0.7678, 0.684], ["O", 0.0807, 0.1096, 0.9076], ["O", 0.3302, 0.9299, 0.3038], ["O", 0.1551, 0.6084, 0.2376], ["N", 0.7934, 0.7016, 0.3457], ["Ga", 0.9115, 0.2941, 0.7024], ["Ga", 0.0102, 0.5616, 0.8407], ["O", 0.2907, 0.1741, 0.3184], ["O", 0.9025, 0.4686, 0.228], ["N", 0.6394, 0.2533, 0.4682], ["O", 0.2644, 0.2837, 0.1035], ["O", 0.19, 0.7474, 0.0791], ["Ga", 0.1027, 0.9936, 0.2911], ["Hf", 0.0753, 0.4635, 0.5985], ["O", 0.862, 0.6374, 0.8688], ["N", 0.3789, 0.416, 0.3485], ["O", 0.8627, 0.0597, 0.9584], ["Hf", 0.2576, 0.2882, 0.6902], ["Hf", 0.4897, 0.9394, 0.2122], ["O", 0.4009, 0.916, 0.5381], ["Ga", 0.7484, 0.8395, 0.2894], ["Ga", 0.2729, 0.1435, 0.1628], ["Ga", 0.2426, 0.1285, 0.8751], ["N", 0.7817, 0.3448, 0.9916], ["N", 0.1726, 0.8311, 0.5883], ["O", 0.7825, 0.5738, 0.0957], ["O", 0.7438, 0.6058, 0.6199], ["O", 0.5705, 0.729, 0.5206], ["O", 0.0845, 0.2828, 0.6836], ["Ga", 0.4078, 0.5197, 0.2375], ["Hf", 0.8521, 0.6516, 0.4968], ["O", 0.2765, 0.7618, 0.845], ["Ga", 0.6329, 0.3227, 0.0559], ["Hf", 0.7439, 0.5566, 0.264], ["O", 0.4537, 0.5798, 0.7906], ["N", 0.3569, 0.69, 0.3818], ["O", 0.6473, 0.9989, 0.5535], ["Hf", 0.5663, 0.3879, 0.362], ["O", 0.2491, 0.5267, 0.9211], ["N", 0.5046, 0.4632, 0.5371], ["N", 0.2688, 0.0981, 0.7193], ["O", 0.3277, 0.5206, 0.1098], ["N", 0.5097, 0.4015, 0.9715], ["O", 0.9949, 0.2915, 0.1048], ["O", 0.6004, 0.3381, 0.2051], ["N", 0.4638, 0.2746, 0.7224], ["Ga", 0.1879, 0.9885, 0.6314], ["Ga", 0.8639, 0.0967, 0.3027], ["Ga", 0.7755, 0.2022, 0.9036], ["Hf", 0.2523, 0.7663, 0.2515], ["N", 0.9393, 0.7869, 0.562], ["O", 0.0349, 0.0559, 0.6471], ["O", 0.791, 0.8284, 0.1352], ["O", 0.3886, 0.8096, 0.1379], ["N", 0.1314, 0.0646, 0.1606], ["N", 0.5605, 0.5646, 0.283], ["O", 0.5901, 0.7694, 0.7316], ["Ga", 0.7682, 0.9698, 0.058], ["Ga", 0.5248, 0.272, 0.8616], ["O", 0.1998, 0.5317, 0.4822], ["O", 0.5865, 0.824, 0.2906], ["Ga", 0.3133, 0.7723, 0.5261], ["Hf", 0.054, 0.1757, 0.528], ["Hf", 0.9613, 0.0382, 0.801], ["Hf", 0.3254, 0.3755, 0.9879], ["Hf", 0.3535, 0.0571, 0.424], ["Hf", 0.5587, 0.6015, 0.6466], ["O", 0.4126, 0.0721, 0.1284], ["O", 0.8864, 0.0411, 0.1567]]}, "run_times": ["r²SCAN and HSE06 on the channel's crystal in our DFT code (8 atoms): 227 s on 16 vCPUs (AMD EPYC).", "melt, quench and vibrations of the glass with PET-MAD, 6 runs (119 atoms): 1,330 to 1,937 s each on 4 vCPUs (AMD EPYC, Intel Xeon).", "r²SCAN relaxation of the glass in our DFT code, 6 runs (119 atoms): 323 to 1,341 s each on 16 vCPUs (Intel Xeon).", "levels of the glass in our DFT code, once with HSE06 and twice with dielectric-dependent PBE0, 6 runs (119 atoms): 588 to 1,391 s each on 16 vCPUs (AMD EPYC, Intel Xeon).", "melt and quench of the insulator on the channel with PET-MAD, 10 runs (238 atoms): 553 to 1,222 s each on 16 vCPUs (AMD EPYC, Intel Xeon).", "r²SCAN relaxation of the stack in our DFT code, 10 runs (238 atoms): 267 to 1,088 s each on 16 vCPUs (AMD EPYC, Intel Xeon)."]}